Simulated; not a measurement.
{"formula": "LiNbO3", "space_group": "R3c", "property": "doping limits", "method": {"name": "r²SCAN supercells of the charged native defects, at one k-point, relaxed in VASP, given their energies by single points in our DFT code, corrected for their size, and set against HSE06's band edges, with VASP's changes of energy, for some that come near setting a limit, in a larger supercell of 190 atoms", "program": "VASP 6.6.1 for the supercells' structures, with our DFT code for their energies, our DFT code for the band edges and the permittivity, and pydefect 0.10.1 for the correction", "known_error": "Where two crystals' limits differed by 0.75 eV or more, the one with the lower value had reached the higher measured carrier density in 26 of 26 p-type pairs, mostly against three oxides, and 36 of 47 n-type ones, and in wide gaps the limits can be too hopeful by 0.7 eV or more. Those tests had VASP's energies for the supercells, and not our DFT code's. The cells weren't relaxed again in our DFT code, which would usually change the energies only slightly."}, "notes": ["The limits are from vacancies of Li, Nb and O; interstitial Li, Nb and O; the antisites O on Li, O on Nb, Li on O, Nb on O, Nb on Li and Li on Nb. Net charges are in brackets, with any spin. With its electrons paired, each is taken at its usual charges, or, if it has none, at growing charges of both signs, up to one that is too great for it, and beyond 4 only as far as its ions' full charges lead. Unpaired electrons are tried where one of those states has a level for them. A listed state needn't be the defect's stable one anywhere in the gap, and at a high charge may include carriers that the host traps beside it. The supercell has 80 atoms, and its images lie 10.3 Å apart. There, at one mean-value k-point, away from Γ, VASP relaxed 80 defect structures with PBEsol, and then, with r²SCAN, each defect's best at each charge that it held. A relaxation stops, often at its first step in the second functional, once it is predicted to gain under 4 meV more in the first or 8 meV in the second, and that gain is counted. One that runs out of steps may have up to 50 meV left. The size correction (after Kumagai and Oba) uses a static permittivity of 24 to 39 by axis.", "A limit is the Fermi level at which the first of these native defects costs nothing, and says nothing of whether a dopant dissolves or is shallow.", "Aligned by the mean electrostatic potential, HSE06's valence-band top lies 0.72 eV below r²SCAN's, and its conduction-band bottom 0.37 eV above r²SCAN's, whose gap is 3.94 eV with the supercell's settings. HSE06 can make a gap this wide too narrow, and both limits too hopeful. In our tests the limits were up to 0.7 eV too hopeful in main-group oxides and nitrides, and the gaps fell shortest in salts, while those of titanates and a tantalate were about right. The chemical potentials are bounded by the crystal's competing phases, calculated in our DFT code with r²SCAN at 0 K, and by O₂ at 1000 K and 1 bar, with free energies from CODATA and the NIST-JANAF tables. Any lower form of its own formula is ignored.", "The remaining notes are on the crystal's structure and ground state.", "In a wide-gap oxide of Ti, V, Nb, Ta, Mo or W, the gap in r²SCAN is typically 0 to 15% below the measured edge of absorption, by our tests."], "structure": {"cell": {"a": 5.137, "c": 13.885}, "sites": [["Li", "6a", 0, 0, 0], ["Nb", "6a", 0, 0, 0.2178], ["O", "18b", 0.0448, 0.3436, 0.2808]], "relaxed_in": "r²SCAN", "starting_structure": "a measured one from the Crystallography Open Database"}, "values": {"host_band_gap_eV": 5.03, "p_type_limit_above_valence_band_eV": 2.31, "n_type_limit_below_conduction_band_eV": 0.38, "growth_for_these_limits": "the best for each doping"}, "ground_state": {"method": "r²SCAN", "program": "our DFT code", "energy_above_hull_meV_per_atom": 0, "magnetic_order": "none"}, "notes_on_the_results": {"notes": ["The formation energies and limits are from single points in our DFT code with r²SCAN, at the same k-point, on the structures that VASP relaxed in that functional. The elements' energies are our DFT code's too, as the chemical potentials are. The structures, the spins, the orbitals that decide which states count and the changes in the larger supercell are VASP's. So are r²SCAN's own gap and band edges above. For O on Nb (4+, spin 1/2) our DFT code didn't reach VASP's electronic state, so the energy is VASP's, plus the two codes' difference at that defect's nearest other charge, if it has one.", "With r²SCAN, VASP also relaxed the defects that come within 0.2 eV of setting a limit in a larger supercell, of 190 atoms whose images lie 13.7 Å apart, and corrected them likewise. That changed their energies by +0.12 eV for Nb on Li (4+), +0.34 eV for interstitial Nb (5+), +0.03 eV for interstitial Li (+), −0.02 eV for the Li vacancy (−) and +0.14 eV for Li on Nb (4−). The results include those changes, while the structures and the other defects' energies are the first cell's. The first cell alone gave a p-type limit of 2.34 eV and an n-type limit of 0.40 eV. In our tests, doubling the cell once more moved such defects' pinning levels by 0.03 eV on average, either way, and by 0.16 at most.", "p-type limit: 2.31 eV, counted from the valence-band top into the gap. With the Fermi level there, Nb on Li (4+) costs nothing. This is in the growth that favours p-type doping most, with chemical potentials, counted from the elements at 0 K, of −2.97 eV for Li, −7.71 eV for Nb and −1.10 eV for O, in equilibrium with O₂ gas at 1000 K and 1 bar and solid Li₃NbO₄ from the Materials Project.", "In that growth, with the Fermi level at the valence-band top, the formation energies, in the order in which the donors would pin it, are −9.25 eV for Nb on Li (4+), −10.96 eV for interstitial Nb (5+), −1.94 eV for interstitial Li (+), −7.22 eV for interstitial Nb (4+, spin 1/2), −5.37 eV for Nb on Li (3+, spin 1/2), −5.35 eV for Li on O (3+), an uncertain amount for Nb on O (7+), −3.34 eV for the O vacancy (2+), an uncertain amount for Nb on O (6+, spin 1/2), −5.50 eV for Nb on O (5+), −1.12 eV for Li on O (2+, spin 1/2), −1.95 eV for Nb on O (4+, spin 1/2), 0.06 eV for O on Li (3+), 0.80 eV for O on Li (2+, spin 1/2), 1.72 eV for Nb on O (3+), an uncertain amount for O on Nb (4+, spin 1/2), 5.95 eV for O on Nb (3+, spin 2), 2.61 eV for O on Li (+), 5.84 eV for Nb on O (2+, spin 1/2), 6.70 eV for O on Nb (2+, spin 1/2), 3.93 eV for Li on O (+), 7.88 eV for O on Nb (+, spin 2) and 10.07 eV for Nb on O (+, spin 1). Where an amount is called uncertain, the potentials at the distant atoms, on which its correction for the supercell's size is aligned, disagree among themselves. Nb on Li (4+) has 6 O at 1.93 to 2.12 Å, where Li had 6 O at 2.05 to 2.24 Å.", "n-type limit: 0.38 eV, counted from the conduction-band bottom into the gap. With the Fermi level there, the Li vacancy (−) and Li on Nb (4−) cost nothing. This is in the growth that favours n-type doping most, with chemical potentials, counted from the elements at 0 K, of −1.80 eV for Li, −1.53 eV for Nb and −3.55 eV for O, in equilibrium with solid LiNbO₂ from the Materials Project.", "In that growth, with the Fermi level at the conduction-band bottom, the formation energies, in the order in which the acceptors would pin it, are −0.38 eV for the Li vacancy (−), −1.52 eV for Li on Nb (4−), an uncertain amount for the Nb vacancy (5−), 1.13 eV for O on Li (3−), 1.01 eV for interstitial O (2−), an uncertain amount for the Nb vacancy (4−, spin 1/2), an uncertain amount for O on Nb (5−), an uncertain amount for O on Nb (4−, spin 1/2), 3.33 eV for O on Li (2−, spin 1/2), 8.77 eV for O on Nb (3−), 3.60 eV for interstitial O (−, spin 1/2), 4.93 eV for O on Li (−), 5.26 eV for Nb on O (−), 10.76 eV for O on Nb (2−, spin 1/2) and 14.09 eV for O on Nb (−). Where an amount is called uncertain, the potentials at the distant atoms, on which its correction for the supercell's size is aligned, disagree among themselves. The energy of Li on Nb (3−) isn't given, since its structure may not be the lowest. Around the Li vacancy (−), its 6 nearest O (at first 2.05 to 2.24 Å away) move about 0.1 Å outwards.", "Li on O (4+) is left out, since it doesn't hold that charge here, and takes electrons from the valence band or from distant atoms. O on Li (4−), O on Nb (7−), O on Nb (6−), Li on O (−), Nb on O (3−) and Nb on O (2−) are left out, since each doesn't hold that charge here, and gives electrons to the conduction band or to distant atoms. Whether a defect holds a charge was tested only in PBEsol or r²SCAN, so a state that is left out might be held with the Fermi level between r²SCAN's band edge and HSE06's. A hole or an electron in a wide orbital that is made of a band's own states is taken to move with that band's edge from r²SCAN to HSE06. The formation energies above include that change, which is 0.74 eV for Li on O (+) and 0.72 eV for Li on Nb (3−, spin 1/2)."]}, "run_times": {"this_property": ["Our DFT code, r²SCAN single point, 41 runs: from 6 s (10 atoms, 108 k-points) to 96 s (80 atoms, 1 k-point, spin-polarised, charged cell) on 4 vCPUs, summing to 32 min.", "Our DFT code, HSE06 single point with band energies (10 atoms, 4×4×4 k-mesh, bands at 5 k-points): 23 s on 16 vCPUs (AMD EPYC).", "Our DFT code, r²SCAN single point with band energies (10 atoms, 6×6×6 k-mesh, bands at 4 k-points): 8 s on 4 vCPUs (AMD EPYC).", "Our DFT code, r²SCAN DFPT Γ-point phonons, permittivity and Born charges with their ground state (10 atoms, 108 k-points, 108-point k-mesh for the density and further k-points of its own for the field's response): 26 s on 4 vCPUs (AMD EPYC 9R45).", "pydefect, finite-size charge corrections, 130 runs: 2 to 3 s each on 4 vCPUs, summing to 4.8 min.", "Its runs, timed or not, include those on the perfect crystal, and any on an element, but not those behind its hull of competing phases."]}}